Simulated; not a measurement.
{"formula": "Ti12RhAl3", "space_group": "P4/mmm", "property": "orbital make-up of the electronic states", "method": {"name": "r²SCAN, with Löwdin's projections of the states", "program": "our DFT code", "known_error": "In our tests on 61 crystals, our DFT code and VASP agreed within 0.05 eV on a centre and 1 point on a share nine times in ten, but another choice of orbitals often changes a share by 10 to 60% of itself, and typically moves a centre by 0.1 eV, or by 0.3 for an early metal's d and 0.7 for a metal's p."}, "notes": ["Our DFT code projects the states on free atoms' orbitals, made orthogonal by Löwdin's method, and our own script averages over energy, so counts and shares are approximate.", "A shell's centre is the mean energy of the middle 80% of its filled states, over all its element's atoms, and its marks are the means around their 10% and 90% points. Its count includes its share of the bonds, so a formally empty shell has one too.", "Energies are from the Fermi level, and states are counted down to −12 eV, or −17 for Ti 3d and Al 3p. A shell may have gaps between its marks, so its centre is a mean and needn't be a level. Weight in a distant band can pull a mark far out, and the centre too.", "Densities of states are of both spins, and are converged to about 5%, except beside narrow peaks and in dips. Those at the Fermi level are averaged over about 0.1 eV, so beside a steep edge they take in its tail.", "The rest of the states lies in shells that aren't named, such as most elements' outer s, or in no orbital, as between the atoms. Most metals' empty p shells aren't projected on, so their neighbours' counts and shares take in part of that weight."], "caution": "The crystal's structure or ground state is in some doubt; see the notes after the results.", "structure": {"cell": {"a": 3.982, "c": 16.532}, "sites": [["Ti", "1a", 0, 0, 0], ["Ti", "1b", 0, 0, 0.5], ["Ti", "2g", 0, 0, 0.2485], ["Ti", "4i", 0, 0.5, 0.125], ["Ti", "4i", 0, 0.5, 0.3761], ["Rh", "1c", 0.5, 0.5, 0], ["Al", "1d", 0.5, 0.5, 0.5], ["Al", "2h", 0.5, 0.5, 0.249]], "relaxed_in": "r²SCAN", "starting_structure": "a calculated one from the Alexandria database"}, "values": {"filled_shells": {"Ti 3d": {"electrons_per_atom": 2.9, "centre_eV": -1.29, "lower_mark_eV": -3.2, "upper_mark_eV": -0.2}, "Rh 4d": {"electrons_per_atom": 8.3, "centre_eV": -2.76, "lower_mark_eV": -3.6, "upper_mark_eV": -1.1}, "Al 3p": {"electrons_per_atom": 2.7, "centre_eV": -2.43, "lower_mark_eV": -4.4, "upper_mark_eV": -1.0}}, "states_at_the_fermi_level_per_eV_per_atom": 1.08, "mean_states_per_eV_per_atom_in_ranges_from_the_fermi_level": {"−1.5 to 0 eV": 1.09, "−0.3 to 0 eV": 1.25, "0 to 0.3 eV": 0.97, "0 to 1.5 eV": 1.04}, "shares_at_the_fermi_level_percent": {"Ti 3d": 83, "Rh 4d": 3, "Al 3p": 2, "the rest": 12}, "states_at_the_fermi_level_per_eV_per_atom_of_its_element": {"Ti 3d": 1.19, "Rh 4d": 0.5, "Al 3p": 0.14}}, "ground_state": {"method": "r²SCAN", "program": "our DFT code", "energy_above_hull_meV_per_atom": 82, "magnetic_order": "antiferromagnetic", "kind_of_order_is_decided_in_this_method": false}, "notes_on_the_results": {"notes": ["Within 1.5 eV of the Fermi level the density of states, per eV and atom and averaged over about 0.1 eV, is highest (1.73) at +0.65 eV. It stays above half of that from −0.78 to +1.03 eV. Within 1.5 eV of the Fermi level it is lowest (0.59) at +1.35 eV.", "The remaining notes are on the crystal's structure and ground state.", "The magnetic order is undecided, since the lowest states are too close to rank with confidence. DFT often gives a metal weak moments that the real one lacks, so this one's may not be real."]}, "run_times": {"this_property": ["Our DFT code, r²SCAN single point with density of states (16 atoms, 243 k-points, 1,156-point k-mesh for the density of states, spin-polarised): 4.2 min on 16 vCPUs (Intel Xeon)."]}}